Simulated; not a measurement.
{"formula": "KNa2H3", "space_group": "P-3m1", "property": "effective masses", "method": {"name": "r²SCAN without spin–orbit coupling or phonons, as the bare bands' conductivity masses, averaged over each edge's carriers at 300 K", "program": "The DFT code and BoltzTraP2 26.3.1", "known_error": "In our tests against HSE06 with spin–orbit coupling, r²SCAN's mean masses were 8% off for the electrons of 12 semiconductors and 13% off for the holes of nine, which were mostly too light."}, "notes": ["A carrier's mass is the harmonic mean over directions.", "The distance to the next band is the least at one k-point, among the states within 0.1 eV of the edge.", "Coordinates of k are in the reciprocal axes of the conventional cell.", "The remaining notes are on the crystal's structure and ground state.", "The gap in r²SCAN is typically 20 to 30% too narrow, by our tests."], "structure": {"cell": {"a": 3.578, "c": 8.91}, "sites": [["K", "1a", 0, 0, 0], ["Na", "2d", "1/3", "2/3", 0.3474], ["H", "1b", 0, 0, 0.5], ["H", "2d", "1/3", "2/3", 0.805]], "relaxed_in": "r²SCAN", "starting_structure": "a calculated one from the Open Quantum Materials Database"}, "values": {"electron_mass_mₑ": 0.54, "electron_masses_by_direction_mₑ": {"in the ab plane": 0.5, "along c": 0.63}, "electron_density_of_states_mass_mₑ": 1.5, "effective_density_of_conduction_states_at_300_K_per_cm3": 4.6e+19, "conduction_bottom_at": "A", "distance_to_the_next_conduction_band_eV": 1.14, "hole_mass_mₑ": 2.5, "hole_masses_by_direction_mₑ": {"in the ab plane": 2.5, "along c": 2.6}, "hole_density_of_states_mass_mₑ": 16, "effective_density_of_valence_states_at_300_K_per_cm3": 1.6e+21, "valence_top_at": "near k = (0.18, 0.33, 0.23)", "distance_to_the_next_valence_band_eV": 0.13}, "ground_state": {"method": "r²SCAN", "program": "dft", "energy_above_hull_meV_per_atom": 31, "magnetic_order": "none"}, "run_times": {"this_property": ["r²SCAN single point with band energies, 7 runs (6 atoms, 144 k-points): from 6 s (bands at 1 k-point) to 13 s (bands at 253 k-points) on 4 vCPUs (Intel Xeon), summing to 71 s.", "BoltzTraP2, band interpolation and Boltzmann transport (6 atoms, 4 bands, 749 irreducible k-points): 38 s on 4 vCPUs (AMD EPYC).", "Together these used 7.3 vCPU-minutes."]}}